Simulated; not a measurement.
{"formula": "AlSeCl7", "space_group": "P1", "property": "effective masses", "method": {"name": "r²SCAN+rVV10 without spin–orbit coupling or phonons, as the bare bands' conductivity masses, averaged over each edge's carriers at 300 K", "program": "The DFT code and BoltzTraP2 26.3.1"}, "notes": ["A carrier's mass is the harmonic mean over directions.", "The distance to the next band is the least at one k-point, among the states within 0.1 eV of the edge.", "A density-of-states mass gives the effective density of states at 300 K, and can lie under the conductivity mass where a band isn't parabolic.", "Values are capped at 50 mₑ. A heavier mass is only rough, and the interpolation's noise can make it far too light.", "Coordinates of k are in the reciprocal axes of the conventional cell.", "The remaining notes are on the crystal's structure and ground state.", "In a crystal of molecules, the gap in r²SCAN+rVV10 was typically 35 to 45% narrower than by G₀W₀ in our tests."], "structure": {"cell": {"a": 6.257, "b": 8.141, "c": 9.651, "alpha": 85.5, "beta": 77.42, "gamma": 83.06}, "sites": [["Al", "1a", 0, 0, 0], ["Al", "1a", 0.2617, 0.4316, 0.4375], ["Se", "1a", 0.5825, 0.6006, 0.0083], ["Se", "1a", 0.8029, 0.0383, 0.4824], ["Cl", "1a", 0.0423, 0.2054, 0.8515], ["Cl", "1a", 0.0882, 0.9262, 0.5601], ["Cl", "1a", 0.0865, 0.059, 0.1933], ["Cl", "1a", 0.209, 0.7891, 0.9058], ["Cl", "1a", 0.2732, 0.6359, 0.2784], ["Cl", "1a", 0.3489, 0.5104, 0.6187], ["Cl", "1a", 0.4424, 0.3768, 0.9864], ["Cl", "1a", 0.4715, 0.2214, 0.3441], ["Cl", "1a", 0.5802, 0.0787, 0.6839], ["Cl", "1a", 0.6849, 0.8132, 0.4371], ["Cl", "1a", 0.6633, 0.9411, 0.0493], ["Cl", "1a", 0.7793, 0.6187, 0.7958], ["Cl", "1a", 0.836, 0.502, 0.1216], ["Cl", "1a", 0.9237, 0.3752, 0.4853]], "relaxed_in": "r²SCAN+rVV10", "starting_structure": "a calculated one from the Materials Project"}, "values": {"electron_mass_mₑ": 16, "electron_masses_by_direction_mₑ": {"at 16° from the normal to the ab plane": 9.6, "at 16° from a": 19, "at 3° from the normal to the ac plane": 37}, "electron_density_of_states_mass_mₑ": 12, "effective_density_of_conduction_states_at_300_K_per_cm3": 1.1e+21, "conduction_bottom_at": "zone-boundary point k = (0, 0, 0.5)", "distance_to_the_next_conduction_band_eV": 0.02, "hole_mass_mₑ": 33, "hole_masses_by_direction_mₑ": {"at 9° from [11−1]": 20, "at 13° from [011]": 39, "at 29° from a": "over 50"}, "hole_density_of_states_mass_mₑ": 20, "effective_density_of_valence_states_at_300_K_per_cm3": 2.3e+21, "valence_top_at": "zone-boundary point k = (0, 0.5, 0)", "distance_to_the_next_valence_band_eV": 0.02}, "ground_state": {"method": "r²SCAN+rVV10", "program": "dft", "energy_above_hull_meV_per_atom": 0, "magnetic_order": "none"}, "notes_on_the_results": {"notes": ["The valence band comes within 0.02 eV of its top at the zone-boundary point k = (0, 0, 0.5) too.", "Holes, whose edge lies at the zone-boundary point k = (0, 0.5, 0): 20.1 mₑ at 9° from [11−1], 38.9 at 13° from [011] and 66 at 29° from a, with a harmonic mean of 33.1. Their band comes within 0.02 eV of that edge at the zone-boundary point k = (0, 0, 0.5), where the gap counts as direct. Their density-of-states mass, with all bands and valleys, is 20.4 mₑ. At the edge's own wavevector, the next band lies 0.07 eV lower. Among the states within 0.1 eV of the edge, that vertical distance falls to about 0.02 eV."], "on_the_method": {"known_error": "We have no test on crystals of molecules or on bands as narrow as its electrons' and holes', whose masses depend strongly on the functional, and whose real carriers often hop as small polarons."}}, "run_times": {"this_property": ["r²SCAN+rVV10 single point with band energies, 4 runs (18 atoms, 24 k-points): from 18 s (bands at 62 k-points) to 56 s (bands at 320 k-points) on 16 vCPUs (AMD EPYC), summing to 2.9 min.", "BoltzTraP2, band interpolation and Boltzmann transport (18 atoms, 14 bands, 325 irreducible k-points): 5 s on 4 vCPUs (AMD EPYC).", "Together these used 46 vCPU-minutes."]}}